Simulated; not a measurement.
{"material": "amorphous Nb₀.₈Y₀.₂O₂.₃ on Si", "family": "amorphous insulators on silicon, germanium and other cubic channels", "design": {"channel": "Si", "host": "Nb", "guest": "Y", "share": 0.2, "nitrogen": 0}, "what": "one periodic stack of amorphous Nb₀.₈Y₀.₂O₂.₃ and Si(001), with two interfaces", "formula": "Nb27Y7O94Si88", "method": "A stack is periodic, with two abrupt interfaces on Si(001), and has no native oxide, interlayer, hydrogen or fixed charge. The insulator has just enough extra anions to take the electrons of the faces' cut bonds. The insulator was melted and quenched between the faces by the learned potential PET-MAD, with every mass set to 25 u, under restraints that keep the channel whole, its back bonds free of anions, the anions apart and the film unpolarised. Then r²SCAN relaxed it for up to about eight steps at one k-point, with the channel's inner planes held, and lined up the two sides by the potentials at their atoms. The insulator's edges are medians over 6 cells of the glass alone, which PET-MAD quenched and r²SCAN relaxed. They are from PBE0 with 1/ε∞ of exact exchange, in one snapshot of PET-MAD's zero-point and 300 K vibrations. The channel's edges are HSE06's at r²SCAN's lattice, with the valence edge raised as spin–orbit coupling raises r²SCAN's. The code is our DFT code, but for the channel's lattice and spin–orbit shift and the glass's ε∞, which are VASP's.", "check_against_measurements": {"summary": "This method failed its check, against internal photoemission from one group on 12 channels and photoemission from seven groups on silicon. Between channels, a change in the insulator's conduction edge over the channel's valence edge was 0.68 eV off (root mean square), where 0.5 was allowed and predicting no change gives 0.70. A change of insulator was 0.69 eV off for electrons, against 0.64, and 0.87 for holes, against 0.92. Without silica, both were about twice as far off as predicting no change. Against internal photoemission, the conduction edges of insulators other than silica lay 0.5 eV too low on silicon, on average, and 0.5 eV too high on germanium. Barriers for holes were 0.7 eV too high on average, and Al₂O₃'s and HfO₂'s on silicon 0.9 to 2.3 eV too high. Nine of the alloy channels weren't compared, SiGe among them. The channel's gap, which the barrier for electrons subtracts, is unchecked, as are the density, the permittivity and the bonds.", "properties": {}}, "caveats": ["The potential feels no long-range field, and it sets where the ions near the interface end up, and so the interface's dipole. Melting eight pairs again in r²SCAN moved their mean barriers by up to 0.7 eV, and the standard errors leave that out.", "A stack has a gap if r²SCAN gives it over 0.3 eV at its one k-point. The others are averaged in, and the mean is unsound if they are the majority.", "By our own rule, a cell is partly crystallised if its cations' strongest Bragg peak is over half a perfect crystal's. Glassy ones have 0.15 to 0.4 of it, and some lie between.", "The hybrid's gaps of these glasses can miss those of real films by about 2 eV either way. Silica's is 9.9 eV against a measured 8.9 (Afanas'ev and Stesmans, 2000)."], "this_stack": {"electron_barrier_ev": null, "hole_barrier_ev": null, "r2scan_gap_at_one_k_point_ev": 0.066}, "mean_of_all_stacks": {"electron_barrier_ev": null, "hole_barrier_ev": null, "percent_with_a_gap": 30.0}, "partly_crystallised": false, "strongest_bragg_peak_of_the_cations": 0.321, "mean_atom_of_the_channel_faces": {"bonds_to_insulator_anions": 2.0, "bonds_to_insulator_cations": 0.0, "bonds_along_the_face": 0.0, "share_with_under_four_bonds": 0.0}, "largest_force_left_ev_angstrom": 0.119, "quench_ps": 14.1, "structure_from_learned_potential": {"lattice_angstrom": [[10.88, 0.0, 0.0], [0.0, 10.88, 0.0], [0.0, 0.0, 33.845]], "sites_fractional": [["Si", 0.0261, 0.0209, 0.4048], ["Si", 0.2312, 0.2313, 0.4081], ["Si", 0.9665, 0.4764, 0.4041], ["Si", 0.2665, 0.7711, 0.3958], ["Si", 0.4713, 0.9697, 0.4007], ["Si", 0.7635, 0.2678, 0.4041], ["Si", 0.5107, 0.5156, 0.4072], ["Si", 0.7206, 0.7214, 0.4066], ["Si", 0.1223, 0.3737, 0.3661], ["Si", 0.3708, 0.126, 0.3642], ["Si", 0.1225, 0.8822, 0.3599], ["Si", 0.3773, 0.6207, 0.3619], ["Si", 0.6199, 0.3754, 0.3645], ["Si", 0.8752, 0.1237, 0.3649], ["Si", 0.6231, 0.867, 0.3635], ["Si", 0.8661, 0.6225, 0.3638], ["Si", 0.9995, 0.2492, 0.3232], ["Si", 0.2507, 0.0036, 0.3209], ["Si", 0.9959, 0.7481, 0.323], ["Si", 0.2467, 0.4967, 0.3234], ["Si", 0.4984, 0.2491, 0.3234], ["Si", 0.7493, 0.9982, 0.3239], ["Si", 0.4999, 0.7471, 0.3212], ["Si", 0.7456, 0.4977, 0.3222], ["Si", 0.125, 0.125, 0.2813], ["Si", 0.375, 0.375, 0.2813], ["Si", 0.125, 0.625, 0.2813], ["Si", 0.375, 0.875, 0.2813], ["Si", 0.625, 0.125, 0.2813], ["Si", 0.875, 0.375, 0.2813], ["Si", 0.625, 0.625, 0.2813], ["Si", 0.875, 0.875, 0.2813], ["Si", 0.0, 0.0, 0.2411], ["Si", 0.25, 0.25, 0.2411], ["Si", 0.0, 0.5, 0.2411], ["Si", 0.25, 0.75, 0.2411], ["Si", 0.5, 0.0, 0.2411], ["Si", 0.75, 0.25, 0.2411], ["Si", 0.5, 0.5, 0.2411], ["Si", 0.75, 0.75, 0.2411], ["Si", 0.125, 0.375, 0.2009], ["Si", 0.375, 0.125, 0.2009], ["Si", 0.125, 0.875, 0.2009], ["Si", 0.375, 0.625, 0.2009], ["Si", 0.625, 0.375, 0.2009], ["Si", 0.875, 0.125, 0.2009], ["Si", 0.625, 0.875, 0.2009], ["Si", 0.875, 0.625, 0.2009], ["Si", 0.0, 0.25, 0.1607], ["Si", 0.25, 0.0, 0.1607], ["Si", 0.0, 0.75, 0.1607], ["Si", 0.25, 0.5, 0.1607], ["Si", 0.5, 0.25, 0.1607], ["Si", 0.75, 0.0, 0.1607], ["Si", 0.5, 0.75, 0.1607], ["Si", 0.75, 0.5, 0.1607], ["Si", 0.125, 0.125, 0.1205], ["Si", 0.375, 0.375, 0.1205], ["Si", 0.125, 0.625, 0.1205], ["Si", 0.375, 0.875, 0.1205], ["Si", 0.625, 0.125, 0.1205], ["Si", 0.875, 0.375, 0.1205], ["Si", 0.625, 0.625, 0.1205], ["Si", 0.875, 0.875, 0.1205], ["Si", 0.9988, 0.0043, 0.0783], ["Si", 0.2478, 0.2513, 0.0795], ["Si", 0.002, 0.4984, 0.0818], ["Si", 0.2571, 0.7531, 0.0768], ["Si", 0.504, 0.9927, 0.0798], ["Si", 0.7547, 0.2451, 0.0811], ["Si", 0.4979, 0.5021, 0.08], ["Si", 0.7513, 0.7517, 0.0809], ["Si", 0.1177, 0.3756, 0.0389], ["Si", 0.3868, 0.1313, 0.0427], ["Si", 0.1317, 0.8903, 0.0377], ["Si", 0.39, 0.6264, 0.0341], ["Si", 0.6316, 0.3765, 0.0444], ["Si", 0.872, 0.1264, 0.0358], ["Si", 0.6289, 0.8655, 0.0375], ["Si", 0.8848, 0.6319, 0.0434], ["Si", 0.9567, 0.2919, 0.9962], ["Si", 0.2655, 0.0223, 0.9989], ["Si", 0.0297, 0.7327, 0.0023], ["Si", 0.2316, 0.518, 0.001], ["Si", 0.5359, 0.2331, 0.0034], ["Si", 0.7282, 0.0096, 0.9961], ["Si", 0.5545, 0.7137, 0.9898], ["Si", 0.7569, 0.5044, 0.0071], ["O", 0.6986, 0.212, 0.4437], ["O", 0.9733, 0.2989, 0.6514], ["O", 0.0673, 0.7239, 0.8784], ["O", 0.9671, 0.4566, 0.7562], ["O", 0.0223, 0.7186, 0.5101], ["O", 0.5939, 0.6921, 0.7638], ["O", 0.6954, 0.4699, 0.797], ["O", 0.2811, 0.2681, 0.5383], ["O", 0.19, 0.3257, 0.8125], ["O", 0.6857, 0.1238, 0.6665], ["O", 0.4735, 0.9379, 0.8823], ["O", 0.3769, 0.1551, 0.7982], ["Nb", 0.0884, 0.1066, 0.923], ["O", 0.5124, 0.02, 0.5241], ["O", 0.8061, 0.7265, 0.9022], ["O", 0.775, 0.775, 0.4471], ["O", 0.4666, 0.3981, 0.8062], ["O", 0.9782, 0.7627, 0.9593], ["Nb", 0.595, 0.979, 0.6783], ["O", 0.3054, 0.7228, 0.9044], ["O", 0.2287, 0.2608, 0.6303], ["Nb", 0.9401, 0.3971, 0.5981], ["O", 0.0864, 0.0641, 0.6724], ["O", 0.4729, 0.0245, 0.7141], ["O", 0.9738, 0.1622, 0.8778], ["O", 0.7762, 0.6718, 0.6467], ["O", 0.8116, 0.6695, 0.7442], ["Nb", 0.4717, 0.9773, 0.5745], ["Y", 0.3728, 0.3985, 0.6871], ["Y", 0.0233, 0.6783, 0.5764], ["O", 0.4247, 0.5058, 0.5288], ["O", 0.285, 0.7229, 0.4986], ["O", 0.4895, 0.2908, 0.9631], ["O", 0.0467, 0.2924, 0.5721], ["Nb", 0.8299, 0.7444, 0.6884], ["Nb", 0.92, 0.0595, 0.8286], ["O", 0.1358, 0.6307, 0.9946], ["Nb", 0.3749, 0.3693, 0.4916], ["O", 0.775, 0.3296, 0.6047], ["O", 0.5217, 0.3377, 0.6457], ["Nb", 0.0683, 0.304, 0.8528], ["O", 0.8585, 0.0699, 0.7763], ["O", 0.7484, 0.948, 0.9537], ["Y", 0.8774, 0.8733, 0.4874], ["O", 0.2198, 0.634, 0.5718], ["Nb", 0.0021, 0.6526, 0.759], ["O", 0.8668, 0.3703, 0.4171], ["O", 0.9262, 0.2728, 0.8161], ["Nb", 0.352, 0.1157, 0.7436], ["O", 0.1485, 0.6109, 0.7959], ["Nb", 0.1064, 0.236, 0.6759], ["O", 0.3287, 0.056, 0.5835], ["O", 0.2744, 0.2281, 0.7095], ["O", 0.1545, 0.4223, 0.6896], ["Nb", 0.9111, 0.3038, 0.7606], ["O", 0.2111, 0.4862, 0.4925], ["Y", 0.6649, 0.8636, 0.9031], ["O", 0.22, 0.1282, 0.9663], ["Nb", 0.3544, 0.6619, 0.5425], ["O", 0.7451, 0.0285, 0.499], ["O", 0.751, 0.3078, 0.7408], ["Nb", 0.3547, 0.3105, 0.8341], ["O", 0.2212, 0.9761, 0.9057], ["O", 0.45, 0.4617, 0.4477], ["O", 0.6433, 0.733, 0.8348], ["Nb", 0.738, 0.6336, 0.7966], ["O", 0.2278, 0.0104, 0.7453], ["O", 0.3051, 0.5765, 0.6579], ["Y", 0.0241, 0.0036, 0.7398], ["Nb", 0.131, 0.6242, 0.4761], ["O", 0.9064, 0.5178, 0.5629], ["Nb", 0.3507, 0.8741, 0.9189], ["O", 0.4416, 0.804, 0.5654], ["O", 0.6814, 0.0448, 0.8649], ["O", 0.3406, 0.9157, 0.9744], ["O", 0.6867, 0.8592, 0.7015], ["O", 0.6158, 0.6184, 0.4184], ["Nb", 0.1431, 0.5816, 0.6692], ["O", 0.5177, 0.949, 0.8031], ["O", 0.0601, 0.4522, 0.8737], ["Y", 0.3315, 0.3042, 0.9297], ["O", 0.3764, 0.5139, 0.7404], ["Nb", 0.0317, 0.924, 0.6286], ["O", 0.1186, 0.7804, 0.6339], ["O", 0.006, 0.2308, 0.9551], ["O", 0.508, 0.2597, 0.4975], ["O", 0.3283, 0.4269, 0.8742], ["O", 0.9803, 0.9581, 0.4449], ["O", 0.3752, 0.6677, 0.8195], ["Nb", 0.5361, 0.0743, 0.8428], ["O", 0.8927, 0.9181, 0.8591], ["O", 0.2866, 0.278, 0.4502], ["O", 0.9236, 0.8933, 0.6757], ["O", 0.578, 0.1339, 0.5901], ["O", 0.0091, 0.5401, 0.4454], ["Nb", 0.5001, 0.7761, 0.7996], ["O", 0.1277, 0.1258, 0.4172], ["Nb", 0.6091, 0.1111, 0.4815], ["O", 0.5341, 0.9297, 0.6307], ["O", 0.8541, 0.4023, 0.9861], ["O", 0.4959, 0.2851, 0.7334], ["O", 0.0704, 0.0418, 0.8097], ["O", 0.4436, 0.2028, 0.8711], ["Y", 0.2102, 0.6012, 0.8617], ["O", 0.5293, 0.0216, 0.4423], ["O", 0.6602, 0.602, 0.9843], ["O", 0.6212, 0.1947, 0.8063], ["Nb", 0.2, 0.1935, 0.58], ["O", 0.0396, 0.5271, 0.625], ["O", 0.191, 0.2225, 0.8868], ["Nb", 0.6027, 0.3255, 0.7734], ["O", 0.0255, 0.215, 0.7299], ["O", 0.6291, 0.1218, 0.9919], ["Nb", 0.6412, 0.2404, 0.6257], ["O", 0.3669, 0.8689, 0.4143], ["O", 0.1708, 0.6635, 0.7235], ["Nb", 0.2953, 0.6407, 0.7625], ["O", 0.2624, 0.4554, 0.9597], ["O", 0.1866, 0.7023, 0.4297], ["O", 0.0041, 0.8177, 0.7604], ["O", 0.9037, 0.6381, 0.8097], ["O", 0.5269, 0.7778, 0.9468], ["O", 0.3783, 0.789, 0.7557], ["O", 0.9344, 0.8604, 0.5893], ["Nb", 0.9516, 0.8068, 0.9047], ["O", 0.0968, 0.0513, 0.5926], ["O", 0.9752, 0.6411, 0.6974], ["O", 0.9927, 0.9757, 0.93]]}, "structure_after_r2scan": {"lattice_angstrom": [[10.88, 0.0, 0.0], [0.0, 10.88, 0.0], [0.0, 0.0, 33.845]], "sites_fractional": [["Si", 0.0297, 0.0225, 0.4032], ["Si", 0.2342, 0.2308, 0.4049], ["Si", 0.9717, 0.4762, 0.4016], ["Si", 0.2691, 0.7743, 0.3946], ["Si", 0.4741, 0.9698, 0.398], ["Si", 0.7699, 0.2699, 0.4007], ["Si", 0.5193, 0.5186, 0.4037], ["Si", 0.7255, 0.725, 0.405], ["Si", 0.126, 0.3745, 0.3646], ["Si", 0.374, 0.1263, 0.3626], ["Si", 0.1247, 0.8834, 0.359], ["Si", 0.3785, 0.6221, 0.3615], ["Si", 0.6241, 0.3764, 0.3626], ["Si", 0.8784, 0.1227, 0.3636], ["Si", 0.6262, 0.8679, 0.3622], ["Si", 0.8708, 0.6253, 0.3632], ["Si", 0.0012, 0.2498, 0.3224], ["Si", 0.2521, 0.0046, 0.3201], ["Si", 0.9981, 0.7497, 0.3223], ["Si", 0.2489, 0.4984, 0.3225], ["Si", 0.5003, 0.2503, 0.3223], ["Si", 0.7506, 0.9991, 0.3229], ["Si", 0.5011, 0.7479, 0.3208], ["Si", 0.7492, 0.5007, 0.3216], ["Si", 0.125, 0.125, 0.2813], ["Si", 0.375, 0.375, 0.2813], ["Si", 0.125, 0.625, 0.2813], ["Si", 0.375, 0.875, 0.2813], ["Si", 0.625, 0.125, 0.2813], ["Si", 0.875, 0.375, 0.2813], ["Si", 0.625, 0.625, 0.2813], ["Si", 0.875, 0.875, 0.2813], ["Si", 0.0, 0.0, 0.2411], ["Si", 0.25, 0.25, 0.2411], ["Si", 0.0, 0.5, 0.2411], ["Si", 0.25, 0.75, 0.2411], ["Si", 0.5, 0.0, 0.2411], ["Si", 0.75, 0.25, 0.2411], ["Si", 0.5, 0.5, 0.2411], ["Si", 0.75, 0.75, 0.2411], ["Si", 0.125, 0.375, 0.2009], ["Si", 0.375, 0.125, 0.2009], ["Si", 0.125, 0.875, 0.2009], ["Si", 0.375, 0.625, 0.2009], ["Si", 0.625, 0.375, 0.2009], ["Si", 0.875, 0.125, 0.2009], ["Si", 0.625, 0.875, 0.2009], ["Si", 0.875, 0.625, 0.2009], ["Si", 0.0, 0.25, 0.1607], ["Si", 0.25, 0.0, 0.1607], ["Si", 0.0, 0.75, 0.1607], ["Si", 0.25, 0.5, 0.1607], ["Si", 0.5, 0.25, 0.1607], ["Si", 0.75, 0.0, 0.1607], ["Si", 0.5, 0.75, 0.1607], ["Si", 0.75, 0.5, 0.1607], ["Si", 0.125, 0.125, 0.1205], ["Si", 0.375, 0.375, 0.1205], ["Si", 0.125, 0.625, 0.1205], ["Si", 0.375, 0.875, 0.1205], ["Si", 0.625, 0.125, 0.1205], ["Si", 0.875, 0.375, 0.1205], ["Si", 0.625, 0.625, 0.1205], ["Si", 0.875, 0.875, 0.1205], ["Si", 0.9971, 0.005, 0.0792], ["Si", 0.2457, 0.2515, 0.0786], ["Si", 0.0018, 0.4991, 0.0806], ["Si", 0.2543, 0.7505, 0.0782], ["Si", 0.5013, 0.9938, 0.0805], ["Si", 0.7502, 0.2495, 0.0815], ["Si", 0.4963, 0.5015, 0.08], ["Si", 0.7522, 0.7506, 0.0814], ["Si", 0.1171, 0.3764, 0.0363], ["Si", 0.3783, 0.1233, 0.0417], ["Si", 0.1195, 0.8765, 0.0397], ["Si", 0.3844, 0.6267, 0.0352], ["Si", 0.6212, 0.371, 0.0429], ["Si", 0.873, 0.134, 0.038], ["Si", 0.6264, 0.8655, 0.0399], ["Si", 0.8796, 0.6297, 0.042], ["Si", 0.9497, 0.2959, 0.9959], ["Si", 0.2509, 0.0006, 0.0031], ["Si", 0.0212, 0.7283, 0.999], ["Si", 0.2304, 0.5224, 0.9997], ["Si", 0.5257, 0.2228, 0.0022], ["Si", 0.7301, 0.015, 0.0034], ["Si", 0.5481, 0.7139, 0.9937], ["Si", 0.7479, 0.5019, 0.0077], ["O", 0.7089, 0.2119, 0.4408], ["O", 0.9991, 0.2776, 0.6439], ["O", 0.0639, 0.7276, 0.8736], ["O", 0.9866, 0.4416, 0.7459], ["O", 0.0251, 0.7115, 0.5073], ["O", 0.653, 0.7626, 0.7561], ["O", 0.7083, 0.466, 0.7732], ["O", 0.2971, 0.2679, 0.5329], ["O", 0.2091, 0.3047, 0.8095], ["O", 0.7084, 0.0806, 0.6563], ["O", 0.482, 0.9676, 0.8907], ["O", 0.3958, 0.1603, 0.788], ["Nb", 0.0888, 0.1163, 0.9258], ["O", 0.5191, 0.9975, 0.5161], ["O", 0.7947, 0.7625, 0.895], ["O", 0.7787, 0.779, 0.4458], ["O", 0.4967, 0.3955, 0.7962], ["O", 0.975, 0.7627, 0.9548], ["Nb", 0.6076, 0.9461, 0.6712], ["O", 0.3151, 0.7446, 0.8919], ["O", 0.2518, 0.2474, 0.6225], ["Nb", 0.9584, 0.3733, 0.59], ["O", 0.1096, 0.0454, 0.6663], ["O", 0.5178, 0.0049, 0.715], ["O", 0.0049, 0.1582, 0.8701], ["O", 0.8507, 0.6572, 0.6237], ["O", 0.8287, 0.6412, 0.7253], ["Nb", 0.4796, 0.9609, 0.5658], ["Y", 0.3993, 0.3792, 0.677], ["Y", 0.015, 0.663, 0.5727], ["O", 0.4356, 0.4982, 0.5253], ["O", 0.2944, 0.7201, 0.4949], ["O", 0.4777, 0.274, 0.9606], ["O", 0.0602, 0.2715, 0.562], ["Nb", 0.86, 0.7227, 0.6713], ["Nb", 0.9648, 0.0569, 0.8221], ["O", 0.1301, 0.63, 0.9904], ["Nb", 0.386, 0.3681, 0.4867], ["O", 0.7974, 0.2968, 0.5983], ["O", 0.5474, 0.3029, 0.6377], ["Nb", 0.0948, 0.3109, 0.8515], ["O", 0.9049, 0.0775, 0.7685], ["O", 0.7715, 0.9497, 0.9629], ["Y", 0.8842, 0.875, 0.486], ["O", 0.2167, 0.6237, 0.5652], ["Nb", 0.0229, 0.6346, 0.7452], ["O", 0.8712, 0.3718, 0.4149], ["O", 0.9604, 0.2723, 0.8103], ["Nb", 0.3851, 0.1037, 0.7359], ["O", 0.1636, 0.6075, 0.7835], ["Nb", 0.1318, 0.2169, 0.6689], ["O", 0.3379, 0.0448, 0.5717], ["O", 0.3079, 0.2062, 0.6981], ["O", 0.1828, 0.4059, 0.6807], ["Nb", 0.9416, 0.2835, 0.7548], ["O", 0.2247, 0.4855, 0.4889], ["Y", 0.6607, 0.8872, 0.9177], ["O", 0.1774, 0.0983, 0.9742], ["Nb", 0.3572, 0.6501, 0.5384], ["O", 0.7538, 0.032, 0.4977], ["O", 0.7812, 0.2727, 0.7362], ["Nb", 0.3816, 0.315, 0.8248], ["O", 0.2267, 0.9957, 0.9038], ["O", 0.4617, 0.4594, 0.4442], ["O", 0.6354, 0.6705, 0.8213], ["Nb", 0.7543, 0.6292, 0.7786], ["O", 0.2662, 0.9917, 0.7374], ["O", 0.3331, 0.5547, 0.6455], ["Y", 0.0626, 0.9912, 0.735], ["Nb", 0.137, 0.622, 0.4737], ["O", 0.9162, 0.4913, 0.5558], ["Nb", 0.3478, 0.8871, 0.9175], ["O", 0.45, 0.7874, 0.5615], ["O", 0.6967, 0.0488, 0.8711], ["O", 0.324, 0.9057, 0.9732], ["O", 0.6945, 0.8027, 0.6758], ["O", 0.6211, 0.6215, 0.4167], ["Nb", 0.1717, 0.5613, 0.6577], ["O", 0.5245, 0.9335, 0.8121], ["O", 0.0716, 0.4671, 0.8635], ["Y", 0.3575, 0.348, 0.9208], ["O", 0.3968, 0.4965, 0.7308], ["Nb", 0.0505, 0.914, 0.6195], ["O", 0.1322, 0.767, 0.6246], ["O", 0.9905, 0.2372, 0.9526], ["O", 0.5179, 0.2533, 0.4943], ["O", 0.3381, 0.442, 0.8604], ["O", 0.9867, 0.96, 0.4438], ["O", 0.3832, 0.6642, 0.8076], ["Nb", 0.5593, 0.0749, 0.8456], ["O", 0.9169, 0.9215, 0.8487], ["O", 0.2953, 0.2774, 0.4465], ["O", 0.9365, 0.8783, 0.6653], ["O", 0.6019, 0.1031, 0.5805], ["O", 0.0186, 0.5352, 0.4433], ["Nb", 0.5233, 0.7715, 0.7932], ["O", 0.13, 0.1283, 0.4158], ["Nb", 0.6201, 0.1123, 0.4772], ["O", 0.5136, 0.9314, 0.6281], ["O", 0.8455, 0.4037, 0.9849], ["O", 0.5246, 0.268, 0.7245], ["O", 0.1102, 0.0141, 0.8018], ["O", 0.4567, 0.2171, 0.865], ["Y", 0.2143, 0.6208, 0.8511], ["O", 0.5389, 0.0245, 0.4382], ["O", 0.6519, 0.6013, 0.9848], ["O", 0.6393, 0.1836, 0.8042], ["Nb", 0.2183, 0.1846, 0.5722], ["O", 0.0645, 0.4999, 0.6158], ["O", 0.1924, 0.2519, 0.8963], ["Nb", 0.6281, 0.3057, 0.7653], ["O", 0.066, 0.2055, 0.7235], ["O", 0.6238, 0.115, 0.9904], ["Nb", 0.6652, 0.2047, 0.6177], ["O", 0.3699, 0.8712, 0.4133], ["O", 0.198, 0.6494, 0.7113], ["Nb", 0.3211, 0.6287, 0.7518], ["O", 0.2755, 0.473, 0.9572], ["O", 0.1846, 0.7091, 0.4283], ["O", 0.0171, 0.8002, 0.7436], ["O", 0.9153, 0.6363, 0.795], ["O", 0.5217, 0.7797, 0.9504], ["O", 0.4231, 0.7633, 0.7429], ["O", 0.949, 0.8602, 0.5803], ["Nb", 0.9522, 0.8155, 0.901], ["O", 0.1136, 0.0434, 0.5868], ["O", 0.0038, 0.6202, 0.6844], ["O", 0.9904, 0.9824, 0.9227]]}, "definitions": "The barrier for holes is the channel's valence edge less the insulator's, and that for electrons is the insulator's conduction edge less the channel's. By our own rule, the glass's valence edge passes over one filled level for every 20 anions, which in oxides usually puts it 0.2 to 0.7 eV under the highest, and with nitrogen can put it further. Its conduction edge passes over up to as many empty levels that are spread over fewer than ten atoms.", "notes_on_the_results": {"why_null": "Most of this design's stacks have no gap, so charge can cross their interfaces and pin the line-up. The mean barriers are left null, as are those of each stack with no gap."}, "run_times": ["r²SCAN and HSE06 on the channel's crystal in our DFT code (8 atoms): 26 s on 16 vCPUs (Intel Xeon).", "melt, quench and vibrations of the glass with PET-MAD, 6 runs (99 atoms): 2,454 to 2,585 s each on 4 vCPUs (AMD EPYC).", "r²SCAN relaxation of the glass in our DFT code, 6 runs (99 atoms): 217 to 1,347 s each on 16 vCPUs (AMD EPYC, Intel Xeon).", "levels of the glass in our DFT code, once with HSE06 and twice with dielectric-dependent PBE0, 6 runs (99 atoms): 314 to 1,065 s each on 16 vCPUs (AMD EPYC, Intel Xeon).", "melt and quench of the insulator on the channel with PET-MAD, 10 runs (216 atoms): 656 to 1,357 s each on 16 vCPUs (AMD EPYC, Intel Xeon).", "r²SCAN relaxation of the stack in our DFT code, 10 runs (216 atoms): 137 to 649 s each on 16 vCPUs (AMD EPYC, Intel Xeon)."]}